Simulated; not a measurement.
{"formula": "BaGa4Se7", "space_group": "Pc", "property": "piezoelectric response", "method": {"name": "r²SCAN+rVV10, from the Berry phases and stresses of strained cells, the Born charges and the vibrations at Γ, at 0 K, with the response to a field in r²SCAN", "program": "dft", "known_error": "In our tests of r²SCAN on three crystals like wurtzite, d₃₃ was 2 to 20% from the measured one, and a soft crystal's coefficients, or those whose electrons' and atoms' parts largely cancel, can be much further off."}, "notes": ["The coefficients are the independent ones of one domain, in Voigt's notation, with x along a and y in the plane of a and b. e is for a held strain, and d for a free crystal. Both change sign in the inverted crystal.", "The remaining notes are on the crystal's structure and ground state.", "The gap in r²SCAN+rVV10 is typically 20 to 30% too narrow, by our tests."], "caution": "Some of these results are doubtful; see the notes after them.", "values": {"largest_longitudinal_e_C_per_m2": 0.39, "largest_longitudinal_d_pC_per_N": 9.3, "largest_shear_d_pC_per_N": 14.5, "size_of_hydrostatic_d_pC_per_N": 1.4, "largest_longitudinal_g_mV_m_per_N": 73.3, "largest_thickness_coupling_k2_percent": 2.0, "largest_shear_thickness_coupling_k2_percent": 3.7, "largest_clamped_film_e31f_C_per_m2": 0.45, "largest_harvesting_figure_GPa": 1.6, "e_C_per_m2": {"e11": -0.38, "e12": 0.04, "e13": 0.14, "e15": 0.02, "e24": -0.09, "e26": -0.05, "e31": 0.03, "e32": -0.14, "e33": 0.19, "e35": 0.3}, "d_pC_per_N": {"d11": -6.7, "d12": 1.8, "d13": 4.2, "d15": 0.9, "d24": -11.0, "d26": -2.4, "d31": 0.4, "d32": -3.5, "d33": 4.3, "d35": 14.2}, "elastic_constants_GPa": {"C11": 75.0, "C12": 23.8, "C13": 19.3, "C22": 67.9, "C23": 18.3, "C33": 57.5, "C44": 7.9, "C55": 21.5, "C66": 18.7, "C15": 0.1, "C25": 0.5, "C35": -0.1, "C46": 0.1}}, "structure": {"cell": {"a": 7.648, "b": 6.523, "c": 14.711, "beta": 121.09}, "sites": [["Ba", "2a", 0, 0.1457, 0], ["Ga", "2a", 0.0737, 0.3431, 0.3194], ["Ga", "2a", 0.3287, 0.1359, 0.8219], ["Ga", "2a", 0.558, 0.3351, 0.3059], ["Ga", "2a", 0.5669, 0.4896, 0.0471], ["Se", "2a", 0.2387, 0.3928, 0.5048], ["Se", "2a", 0.2366, 0.481, 0.7373], ["Se", "2a", 0.4673, 0.0097, 0.2231], ["Se", "2a", 0.5622, 0.1339, 0.0082], ["Se", "2a", 0.7492, 0.4696, 0.7429], ["Se", "2a", 0.7826, 0.3514, 0.4929], ["Se", "2a", 0.9968, 0.0041, 0.7672]], "relaxed_in": "r²SCAN+rVV10", "starting_structure": "a measured one from the Crystallography Open Database"}, "ground_state": {"method": "r²SCAN+rVV10", "program": "dft", "energy_above_hull_meV_per_atom": 2, "magnetic_order": "none"}, "notes_on_the_results": {"notes": ["The longitudinal e is largest in size along (x, y, z) = (0.41, 0.00, 0.91), at +0.39 C/m². Of that, −0.29 comes from the electrons with the atoms held, and +0.68 from the atoms' shifts.", "A plate's most nearly longitudinal thickness vibration has a coupling k² of up to 2.0%, with the plate's normal along (x, y, z) = (0.39, 0.00, 0.92). Along it, the static permittivity with the cell held is 13.8, and the stiffness against stretching is 59 GPa. A shear thickness vibration's k² is up to 3.7%, with the normal along (x, y, z) = (0.84, 0.00, 0.54). Its motion is along (x, y, z) = (−0.45, 0.00, 0.89), with an e of 0.31 C/m² in size and a stiffness at zero field of 22.6 GPa. The static permittivity along that normal is 12.9.", "In a film that its substrate holds in the plane, the transverse coefficient e₃₁,f, which is the charge on its faces for a stretch in the plane, is up to 0.45 C/m² in size, with the film's normal along c, which is (x, y, z) = (−0.52, 0.00, 0.86). With that normal, e₃₁,f is +0.45 C/m² for a stretch along (x, y, z) = (0.86, 0.00, 0.52), against −0.11 for one across that. Of the +0.45, −0.20 comes from the electrons with the atoms held, and +0.65 from the atoms' shifts. The harvesting figure e₃₁,f²/ε is up to 1.6 GPa, with the normal along c, which is (x, y, z) = (−0.52, 0.00, 0.86), where the film's relative permittivity is 13.9.", "In size, the largest longitudinal d is 9.3 pC/N, along (x, y, z) = (0.43, 0.00, 0.90). The largest voltage coefficient g of a plate with electrodes on its faces, which is d over the free crystal's permittivity, both along its normal, is 73.3 mV m/N, along (x, y, z) = (0.45, 0.00, 0.89). The largest shear coefficient of any cut is 14.5 pC/N in size, with the field along (x, y, z) = (0.00, 0.28, 0.96), and the shear in a plane that contains the field. The hydrostatic coefficient, which is the polarisation that an equal pressure on all sides gives, is 1.4 pC/N in size.", "The lowest vibration at Γ, at 12 cm⁻¹, is too near zero to tell whether the crystal would distort."]}, "run_times": {"this_property": ["r²SCAN+rVV10 finite-difference Γ-point phonons with their ground state (24 atoms, 24 k-points): 11 min on 16 vCPUs (AMD EPYC).", "r²SCAN DFPT permittivity and Born charges with their ground state (24 atoms, 24 k-points, further k-points of its own for the field's response): 6.2 min on 16 vCPUs (Intel Xeon).", "r²SCAN+rVV10 single point with Berry-phase polarisation, 9 runs (24 atoms, 32 k-points): 17 to 46 s each on 16 vCPUs, summing to 4.5 min.", "Together these used 5.6 vCPU-hours."]}}